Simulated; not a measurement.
{"formula": "Ag3Bi", "space_group": "P6_3/mmc", "property": "Bader charges", "method": {"name": "r²SCAN, with Bader's analysis of the density", "program": "our DFT code", "known_error": "In our tests on over 100 crystals, our DFT code's and VASP's mean charges of an element differed by 0.01 e in the median, and by about 0.3 e at most, in perchlorates, where our DFT code's match a calculation with all the electrons."}, "notes": ["A Bader charge is not an oxidation state: in a salt it's usually smaller, and in an alloy it also counts how the atoms share the space.", "Our own script averages the atoms' charges, and gives any maximum of the density on a bond between two like atoms of a non-metal or metalloid to those atoms.", "Electrons between the atoms, as in an electride, count as an atom's unless the density has a maximum there.", "The values leave out spin–orbit coupling."], "structure": {"cell": {"a": 6.264, "c": 4.835}, "sites": [["Ag", "6h", 0.8447, 0.6894, 0.25], ["Bi", "2c", "1/3", "2/3", 0.25]], "relaxed_in": "r²SCAN", "starting_structure": "a calculated one from the Alexandria database"}, "values": {"mean_charges_e": {"Ag": -0.03, "Bi": 0.09}, "mean_basin_volumes_Å3": {"Ag": 18.8, "Bi": 25.6}}, "ground_state": {"method": "r²SCAN", "program": "our DFT code", "energy_above_hull_meV_per_atom": 81, "magnetic_order": "none"}, "run_times": {"this_property": ["Our DFT code, r²SCAN single point with Bader charges (8 atoms, 704 k-points): 19 s on 4 vCPUs (AMD EPYC)."]}}